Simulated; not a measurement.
{"material": "monolayer Sb₂Te₃ on AuAl₂(111)", "family": "contacts to monolayer semiconductors", "design": {"channel": "Sb2Te3", "contact": "AuAl2", "face": null}, "system": "monolayer Sb₂Te₃ on AuAl₂(111)", "channel": "Sb₂Te₃", "contact": "AuAl₂", "contact_structure": "fluorite", "contact_face": "(111)", "method": "One unstrained sheet on a slab of the contact, relaxed in r²SCAN+rVV10 by our DFT code, with 0.1 eV of Gaussian smearing, from a structure that the learned potential PET-MAD had chosen and relaxed. The Fermi level and the electrostatic potential are from r²SCAN+rVV10 single points in our DFT code. The work of separation is from r²SCAN+rVV10 single points on the whole and its two parts, in our DFT code. The free sheet's HSE06 band edges, from our DFT code, with corrections for spin–orbit coupling and the k-mesh from r²SCAN+rVV10 in VASP 6.6.1 (our patched build), are placed by the electrostatic potential at the sheet's innermost atoms. The values are the cells' weighted mean. The sheet can shift the work function even of this contact's underside, so that is taken from a single point on each bare slab, with the contact's atoms left in place, in r²SCAN+rVV10 in our DFT code. The change in the vacuum level is counted from that bare underside too, so it includes any change that the sheet makes by moving the contact's top atoms.", "check_against_measurements": {"summary": "Against published spectra of 18 monolayers on clean conductors (such as those of Bruix et al.), hole barriers were 0.20 eV off (root mean square, and 0.64 at worst), and the change from one channel to another 0.13 eV off, while three monolayer transistors' electron barriers (Xing et al. and Liu et al.) were 0.16 to 0.63 eV under the calculated ones. The change from one contact to another is much less sure: in those spectra it was 0.23 eV off, no better than predicting no change (0.20), and in devices, mostly of thicker flakes that were calculated as one sheet, it was 0.34 eV off against 0.42, a gain that rests on one laboratory's series, with only 5 of 14 large calculated changes measured at half their size or more. One more measured contact gave no result, as its relaxation didn't settle. A later comparison, with one spectrum each of MoSSe, WSSe, PtTe₂, phosphorene, arsenene and PbI₂ (such as that of Sakano et al.), was worse: their hole barriers were 0.38 eV off (0.73 for phosphorene), and a change of channel 0.41 eV, against 0.73 for predicting none. Beyond those, only the dichalcogenides of Mo and W, PtSe₂, InSe and GaSe were compared. The other properties, the metallic compounds and most of the other contacts weren't.", "properties": {"electron barrier": {"bar": "missed, with an error of 0.23 eV in a change of contact in spectra, against 0.20 for predicting no change, though it met the bar in devices and, over all the spectra, for a change of channel", "least_change_taken_as_resolved": "0.45 eV"}, "hole barrier": {"bar": "missed, with an error of 0.23 eV in a change of contact in spectra, against 0.20 for predicting no change, though it met the bar in devices and, over all the spectra, for a change of channel", "least_change_taken_as_resolved": "0.45 eV"}}, "failed": {"a barrier's change between two contacts, against spectra": "an error in a change of 0.23 eV, against a bar of 0.40 and 0.20 for predicting no change, though it beat that against devices"}}, "limits": "This is an ideal, clean and static contact to an undoped sheet, unlike a metal that is evaporated straight onto one. The free sheet's edges are moved rigidly, which leaves out the contact's screening of the gap and the mixing of their states. Barriers read from transistors can be far lower. Only pure Fe, Co and Ni have spin, and no charge density wave is looked for, though a contact's free top layer can relax into one. A thin slab's work function and the change in its vacuum level swing with its thickness, and the sheet can settle differently on each slab. Here the two slabs' changes are 0.14 eV apart (3.2% of the work function).", "caution": "Some of these results are doubtful; see the notes after them.", "definitions": "The electron barrier is the sheet's conduction edge less the Fermi level, and the hole barrier the Fermi level less its valence edge. The spacing is between the two facing planes of atoms. The work of separation parts the two without letting either relax.", "free_sheet": {"structure": "quintuple layer", "lattice_A": [4.263, 4.263], "ionisation_energy_eV": 5.16, "electron_affinity_eV": 4.426}, "values": {"electron_barrier_eV": -0.396, "hole_barrier_eV": 1.13, "work_function_of_slab_underside_eV": 4.321, "vacuum_level_change_on_adding_sheet_eV": -0.203, "rigid_work_of_separation_J_per_m2": 0.803, "spacing_between_outer_planes_A": 2.722}, "cells": [{"contact_thickness": "9 planes", "contact_strains": [0.0056, 0.0056], "area_A2": 15.74, "weight": 0.5, "values": {"electron_barrier_eV": -0.418, "hole_barrier_eV": 1.152, "work_function_of_slab_underside_eV": 4.233, "vacuum_level_change_on_adding_sheet_eV": -0.135, "rigid_work_of_separation_J_per_m2": 0.831, "spacing_between_outer_planes_A": 2.716}, "largest_force_eV_per_A": 0.011, "structure_from_learned_potential": {"cell_A": [[4.263, 0.0, 0.0], [-2.132, 3.692, 0.0], [0.0, 0.0, 32.354]], "symbols": ["Sb", "Sb", "Te", "Te", "Te", "Al", "Au", "Al", "Al", "Au", "Al", "Al", "Au", "Al"], "positions_A": [[2.154, 1.2, 19.663], [2.155, 3.671, 23.658], [4.283, 2.439, 21.612], [2.151, 1.211, 25.354], [2.152, 3.668, 17.912], [0.001, -0.003, 15.201], [0.001, 2.457, 14.51], [2.132, 1.226, 13.711], [0.0, 2.461, 11.913], [2.132, 1.231, 11.089], [0.0, 0.0, 10.199], [2.132, 1.231, 8.491], [0.0, 0.0, 7.579], [0.0, 2.461, 7.0]]}, "structure_after_dft": {"cell_A": [[4.263, 0.0, 0.0], [-2.132, 3.692, 0.0], [0.0, 0.0, 32.354]], "symbols": ["Sb", "Sb", "Te", "Te", "Te", "Al", "Au", "Al", "Al", "Au", "Al", "Al", "Au", "Al"], "positions_A": [[2.155, 1.207, 19.617], [2.151, 3.67, 23.587], [4.281, 2.44, 21.561], [2.149, 1.21, 25.266], [2.151, 3.671, 17.865], [-0.005, -0.006, 15.15], [-0.005, 2.455, 14.472], [2.127, 1.224, 13.765], [0.0, 2.461, 11.896], [2.132, 1.231, 11.129], [0.0, 0.0, 10.292], [2.132, 1.231, 8.489], [0.0, 0.0, 7.717], [0.0, 2.461, 7.078]]}}, {"contact_thickness": "12 planes", "contact_strains": [0.0056, 0.0056], "area_A2": 15.74, "weight": 0.5, "values": {"electron_barrier_eV": -0.375, "hole_barrier_eV": 1.109, "work_function_of_slab_underside_eV": 4.409, "vacuum_level_change_on_adding_sheet_eV": -0.271, "rigid_work_of_separation_J_per_m2": 0.775, "spacing_between_outer_planes_A": 2.729}, "largest_force_eV_per_A": 0.032, "structure_from_learned_potential": {"cell_A": [[4.263, 0.0, 0.0], [-2.132, 3.692, 0.0], [0.0, 0.0, 35.822]], "symbols": ["Sb", "Sb", "Te", "Te", "Te", "Al", "Au", "Al", "Al", "Au", "Al", "Al", "Au", "Al", "Al", "Au", "Al"], "positions_A": [[2.16, 1.199, 23.137], [2.151, 3.665, 27.126], [4.287, 2.436, 25.082], [2.15, 1.206, 28.822], [2.16, 3.665, 21.387], [0.002, -0.008, 18.676], [0.002, 2.452, 17.988], [2.133, 1.222, 17.19], [0.0, 2.461, 15.383], [2.132, 1.231, 14.564], [0.0, 0.0, 13.676], [2.132, 1.231, 11.96], [0.0, 0.0, 11.084], [0.0, 2.461, 10.213], [0.0, 0.0, 8.492], [0.0, 2.461, 7.579], [2.132, 1.231, 7.0]]}, "structure_after_dft": {"cell_A": [[4.263, 0.0, 0.0], [-2.132, 3.692, 0.0], [0.0, 0.0, 35.822]], "symbols": ["Sb", "Sb", "Te", "Te", "Te", "Al", "Au", "Al", "Al", "Au", "Al", "Al", "Au", "Al", "Al", "Au", "Al"], "positions_A": [[2.156, 1.2, 23.171], [2.154, 3.665, 27.136], [4.284, 2.436, 25.118], [2.152, 1.206, 28.818], [2.153, 3.665, 21.409], [0.001, 0.001, 18.681], [0.001, 2.462, 17.947], [2.133, 1.231, 17.174], [0.0, 2.461, 15.372], [2.132, 1.231, 14.548], [0.0, 0.0, 13.691], [2.132, 1.231, 11.938], [0.0, 0.0, 11.107], [0.0, 2.461, 10.198], [0.0, 0.0, 8.488], [0.0, 2.461, 7.618], [2.132, 1.231, 6.878]]}}], "notes_on_the_results": {"notes": ["in the slab's own method the sheet's conduction edge lies at −0.16 eV from the Fermi level, so with 0.1 eV of smearing electrons enter that band and hold the Fermi level there; the electron barrier uses HSE06's edge with its spin–orbit shift, which lies at −0.23 eV from that one", "a negative electron barrier means that there is none, and its size is overstated, by up to 0.23 eV, since in the slab's own method, which has no spin–orbit coupling, that band begins to fill so much later", "some of the sheet's atoms lie about a bond's length from the contact's, so mixed states may lie in its gap"]}, "run_times": ["starting structure from the learned potential PET-MAD, 2 runs (14 to 17 atoms): 17 to 19 s each on 16 vCPUs (AMD EPYC).", "r²SCAN+rVV10 relaxation in our DFT code, 2 runs (14 to 17 atoms): 44 to 63 s each on 16 vCPUs (AMD EPYC).", "r²SCAN+rVV10 single point in our DFT code, 2 runs (14 to 17 atoms): 44 to 62 s each on 16 vCPUs (AMD EPYC).", "r²SCAN+rVV10 single points on the whole and its two parts in our DFT code, 2 runs (14 to 17 atoms): 28 to 44 s each on 16 vCPUs (AMD EPYC).", "single point in r²SCAN+rVV10, in our DFT code, 2 runs (9 to 12 atoms): 15 to 20 s each on 8 vCPUs (AMD EPYC)."]}